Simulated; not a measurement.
{"formula": "ZnSc2S4", "space_group": "Fd-3m", "property": "point defect", "of": {"defect": "S vacancy"}, "method": {"name": "HSE06 supercell at one k-point, with the atoms held where r²SCAN left them after a search in PBEsol, and corrected for its size", "program": "VASP 6.6.1, with our DFT code for the band gap and the permittivities, and pydefect 0.10.1 for the correction", "known_error": "Seven anion vacancies' levels were 0.5 eV from measured ones on average."}, "notes": ["Charges from +2 to 0 were calculated, in a supercell of 56 atoms whose images lie 10.5 Å apart. There, at one mean-value k-point, away from Γ, VASP relaxed six defect structures with PBEsol, and then, with r²SCAN, the best at each charge that the defect held. A relaxation stops, often at its first step in the second functional, once it is predicted to gain under 4 meV more in the first or 8 meV in the second, and that gain is counted. One that runs out of steps may have up to 50 meV left. The size correction (after Kumagai and Oba) uses a static permittivity of 15.4.", "A shallow level's depth isn't the hybrid's own, since the model takes its mass and permittivity from the study in r²SCAN."], "caution": "Some of these results are doubtful; see the notes after them.", "structure": {"origin_choice": 2, "cell": {"a": 10.491}, "sites": [["Zn", "8a", 0.125, 0.125, 0.125], ["Sc", "16d", 0.5, 0.5, 0.5], ["S", "32e", 0.2545, 0.2545, 0.2545]], "relaxed_in": "r²SCAN", "starting_structure": "a calculated one from the Materials Project"}, "values": {"host_band_gap_eV": 1.57, "stable_charges": [2, 1, 0], "further_charges_may_be_stable": true, "transition_levels": [{"charges": "+2/+1", "above_valence_band_eV": 1.5, "below_conduction_band_eV": 0.07, "kind": "shallow donor"}, {"charges": "+1/0", "above_valence_band_eV": 1.55, "below_conduction_band_eV": 0.02, "kind": "shallow donor"}]}, "ground_state": {"method": "r²SCAN", "program": "our DFT code", "energy_above_hull_meV_per_atom": 3, "magnetic_order": "none"}, "notes_on_the_results": {"notes": ["VASP then ran HSE06 on three of the defect's structures and on the perfect cell, with the atoms held. Those are the states that were stable in r²SCAN or might become so, and the hybrid hasn't tested any other charge. The valence-band top is the perfect cell's highest level, moved by r²SCAN's step from its k-point to the true top, and the gap of 1.6 eV is HSE06's by our DFT code.", "As the Fermi level rises through the gap, the defect's charge goes from +2 to +1, then 0. (+2/+1) is shallow: no deeper state of its electron was found, and a hydrogen-like model with a calculated band mass of 0.32 free-electron masses binds it by roughly 0.073 eV. (+1/0) is shallow: no deeper state of its electron was found, and a hydrogen-like model with a calculated band mass of 0.32 free-electron masses binds it by roughly 0.018 eV. No negative state was found to be stable in the gap.", "Counting from the valence-band top, the study from r²SCAN's energies, in the same gap, has (+2/+1) shallow, about 0.073 eV from the conduction-band bottom by a hydrogen-like model; (+1/0) shallow, about 0.018 eV from the conduction-band bottom by a hydrogen-like model.", "At a charge of +2, its nearest Zn (at first 2.35 Å away) moves about 0.8 Å outwards, and its 3 nearest Sc (at first 2.58 Å away) move about 0.3 Å outwards.", "In HSE06 some of the charge is in a band at a charge of +1, so that state is left out.", "No run was made at a negative charge, since the search stops where PBEsol shows no level of the defect's own for more electrons, so such a state isn't ruled out.", "These further numbers aren't settled. A state at a charge of +1 isn't counted, since some of the charge is in a band. If it is counted, then by HSE06's own states, at +2, +1 and 0, (+2/+1) lies 0.26 eV inside the conduction band. The energy of so spread an electron depends on the cell. At its one k-point, the perfect crystal's lowest empty level lies 0.59 eV above the conduction-band bottom, and the electron gains up to 0.11 eV by exchange with itself.", "The remaining notes are on the crystal's structure and ground state.", "Learned potentials relaxed some other structures of this formula and put them higher, and DFT didn't calculate them, so one may still be lower.", "At its size, the gap in r²SCAN is typically 20 to 40% too narrow, by our tests, and can be under half the real one."]}, "run_times": {"this_property": ["Our DFT code, r²SCAN single point (14 atoms, 3×3×3 k-mesh): 7 s on 4 vCPUs (AMD EPYC).", "Our DFT code, HSE06 single point (14 atoms, 4×4×4 k-mesh): 33 s on 16 vCPUs (AMD EPYC).", "Our DFT code, r²SCAN single point with band energies (14 atoms, 4×4×4 k-mesh, bands at 4 k-points): 10 s on 4 vCPUs (AMD EPYC).", "Our DFT code, r²SCAN DFPT Γ-point phonons, permittivity and Born charges with their ground state (14 atoms, 5×5×5 k-mesh, further k-points of its own for the field's response): 49 s on 16 vCPUs (AMD EPYC).", "pydefect, finite-size charge corrections, 7 runs: 2 to 3 s each on 4 vCPUs, summing to 17 s.", "Its runs, timed or not, include those on the perfect crystal, and the semilocal search for the defect's structures."]}}